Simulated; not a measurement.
{"formula": "Ca2Pd4Sb3", "space_group": "Cmce", "property": "electric field gradients and quadrupole couplings", "method": {"name": "r²SCAN", "program": "our DFT code", "known_error": "In our tests on 74 crystals, 83 quadrupole couplings of various elements lay typically 10% from the measured ones, and within 25% four times in five, though small ones can be far off."}, "notes": ["The gradients are for atoms at rest. Vzz is the tensor's principal value of largest size. A coupling is the size of eQVzz/h, for the isotope's tabulated quadrupole moment Q (Stone, IAEA, INDC(NDS)-0833, 2021). A site's number counts its element's sites in the structure's order.", "Spin–orbit coupling is left out, which can move the gradients at and beside Sb. In our tests it moved some heavy elements' by next to nothing, and Bi's in Bi₂Se₃ by over half."], "caution": "Some of these results are doubtful; see the notes after them.", "structure": {"cell": {"a": 6.245, "b": 16.228, "c": 7.447}, "sites": [["Ca", "8f", 0, 0.1003, 0.4066], ["Pd", "8e", 0.25, 0.4282, 0.25], ["Pd", "8f", 0, 0.1691, 0.0113], ["Sb", "4a", 0, 0, 0], ["Sb", "8e", 0.25, 0.2584, 0.25]], "relaxed_in": "r²SCAN", "starting_structure": "a calculated one from the Alexandria database"}, "values": {"sites": {"Ca": {"Vzz_1e21_V_per_m2": 1.31, "asymmetry": 0.64, "isotope": "43Ca", "quadrupole_coupling_size_MHz": 1.29, "highest_NQR_line_MHz": 0.264}, "Pd1": {"Vzz_1e21_V_per_m2": 11.4, "asymmetry": 0.02, "isotope": "105Pd", "quadrupole_coupling_size_MHz": 181, "highest_NQR_line_MHz": 54.4}, "Pd2": {"Vzz_1e21_V_per_m2": -1.15, "asymmetry": 0.92, "isotope": "105Pd", "quadrupole_coupling_size_MHz": 18.4, "highest_NQR_line_MHz": 4.93}, "Sb1": {"Vzz_1e21_V_per_m2": -2.67, "asymmetry": 0.08, "Vzz_axis": "at 43° to its shortest bond (to Pd)", "isotope": "121Sb", "quadrupole_coupling_size_MHz": 35.1, "highest_NQR_line_MHz": 10.5}, "Sb2": {"Vzz_1e21_V_per_m2": -17.2, "asymmetry": 1.0, "isotope": "121Sb", "quadrupole_coupling_size_MHz": 226, "highest_NQR_line_MHz": 59.8}}}, "ground_state": {"method": "r²SCAN", "program": "our DFT code", "energy_above_hull_meV_per_atom": 67, "magnetic_order": "none"}, "notes_on_the_results": {"notes": ["At Sb1, a coarser mesh of k-points changes the gradient by 5%.", "By Löwdin's projections, Sb1's p orbital along the axis of Vzz holds 1.22 electrons, and the two across it 1.26 each on average; Sb2's p orbital along the axis of Vzz holds 1.30 electrons, and the two across it 1.09 each on average. These counts move charge from anions to cations, so they compare only between sites with like neighbours, and to about 0.03 electron. In our tests such counts followed large changes of a gradient, but not always those of about 10%.", "The gradient at Pd1 and Pd2 is what is left of large parts that cancel. In our repeats of gradients over 0.3 × 10²¹ V/m² that passed our other checks, our DFT code's and VASP's sizes differed by over a quarter at 3 of 36 sites of Pd and 12 of 55 of Pt.", "At Ca, Pd1 and Pd2, a coarser mesh of k-points may change the gradient by up to a quarter, or by 0.04 × 10²¹ V/m² where it is small.", "Where the asymmetry is near 1, Vzz's sign and axis say little."]}, "run_times": {"this_property": ["Our DFT code, r²SCAN single point with electric field gradients, 2 runs (18 atoms): 24 s (240 k-points) and 29 s (480 k-points) on 16 vCPUs (Intel Xeon).", "Our DFT code, r²SCAN single point (18 atoms, 240 k-points): 42 s on 16 vCPUs (Intel Xeon).", "Together these used 25 vCPU-minutes."]}}